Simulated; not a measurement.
{"formula": "Na2CoPt2O6", "space_group": "C2/m", "property": "orbital make-up of the electronic states", "method": {"name": "r²SCAN+U (U = 2.3 eV on Co), with Löwdin's projections of the states", "program": "our DFT code", "known_error": "In our tests on eleven compounds of Cr to Ni, VASP's U, which acts on other orbitals than our DFT code's, gave the d states 1 to 9 points more of the valence edge, in one made the lowest empty state another band's, and moved the d states' centre up by up to 0.4 eV and the anion's p down by up to 0.6 in the five where those were compared, while another choice of orbitals often changes a share by 10 to 60% of itself."}, "notes": ["Our DFT code projects the states on free atoms' orbitals, made orthogonal by Löwdin's method, and our own script averages over energy, so counts and shares are approximate.", "A shell's centre is the mean energy of the middle 80% of its filled states, over all its element's atoms, and its marks are the means around their 10% and 90% points. Its count includes its share of the bonds, so a formally empty shell has one too.", "What a shell has below the lowest energy that is counted, as in the 2s bands of N, O and F, is left out, so its count can be short.", "Energies are from the valence-band top, and states are counted down to −12 eV. A shell may have gaps between its marks, so its centre is a mean and needn't be a level. Weight in a distant band can pull a mark far out, and the centre too.", "The U lowers the filled states of the shell that it acts on and raises the empty ones, so these figures depend on its size.", "The shares of the highest filled and the lowest empty state are means over any states that are degenerate with them. Those within 0.3 eV can differ, since a flatter band nearby can outweigh that state.", "The rest of the states lies in shells that aren't named, such as most elements' outer s, or in no orbital, as between the atoms. Most metals' empty p shells aren't projected on, so their neighbours' counts and shares take in part of that weight.", "These states are calculated without spin–orbit coupling, which would split Pt 5d.", "The remaining notes are on the crystal's structure and ground state.", "In our tests on oxides, the gap in r²SCAN with a U missed measured ones by 0.5 eV on average, and was about as often too wide as too narrow.", "r²SCAN+U can choose the wrong magnetic order, or give one to a crystal that really has none."], "caution": "The crystal's structure or ground state is in some doubt; see the notes after the results.", "structure": {"cell": {"a": 5.318, "b": 9.354, "c": 5.586, "beta": 108.26}, "sites": [["Na", "4g", 0, 0.1638, 0], ["Co", "2c", 0, 0, 0.5], ["Pt", "4h", 0, 0.3347, 0.5], ["O", "4i", 0.2738, 0, 0.3079], ["O", "8j", 0.2332, 0.1747, 0.6941]], "relaxed_in": "r²SCAN+U (U = 2.3 eV on Co)", "starting_structure": "a calculated one from the Alexandria database"}, "values": {"filled_shells": {"Co 3d": {"electrons_per_atom": 7.2, "centre_eV": -2.47, "lower_mark_eV": -5.4, "upper_mark_eV": -0.3}, "Pt 5d": {"electrons_per_atom": 7.7, "centre_eV": -3.68, "lower_mark_eV": -6.7, "upper_mark_eV": -0.6}, "O 2p": {"electrons_per_atom": 5.0, "centre_eV": -3.7, "lower_mark_eV": -6.5, "upper_mark_eV": -0.8}}, "shares_within_0.3_eV_of_the_valence_band_top_percent": {"O 2p": 47, "Co 3d": 35, "Pt 5d": 16, "the rest": 2}, "shares_within_0.3_eV_of_the_conduction_band_bottom_percent": {"Pt 5d": 50, "O 2p": 34, "Co 3d": 1, "the rest": 15}, "shares_of_the_highest_filled_state_percent": {"O 2p": 62, "Co 3d": 20, "Pt 5d": 16, "the rest": 2}, "shares_of_the_lowest_empty_state_percent": {"Pt 5d": 51, "O 2p": 31, "Co 3d": 1, "the rest": 17}, "other_spins_edge_below_the_valence_band_top_eV": 0.14, "other_spins_edge_above_the_conduction_band_bottom_eV": 0.0, "top_and_bottom_have_opposite_spins": true}, "ground_state": {"method": "r²SCAN+U", "program": "our DFT code", "energy_above_hull_meV_per_atom": 0, "magnetic_order": "ferromagnetic", "kind_of_order_is_decided_in_this_method": false}, "notes_on_the_results": {"notes": ["The remaining notes are on the crystal's structure and ground state.", "The magnetic order is undecided, since the lowest states are too close to rank with confidence.", "The electrons with a U may settle in several states, and this is the lowest that a search found in this cell."]}, "run_times": {"this_property": ["Our DFT code, r²SCAN+U single point with density of states (11 atoms, 180 k-points, 1,859-point k-mesh for the density of states, spin-polarised): 1.7 min on 16 vCPUs (Intel Xeon)."]}}